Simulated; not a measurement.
{"material": "CaMg₂ on 4H-SiC(000-1)", "family": "contacts to silicon carbide", "design": {"semiconductor": "4H-SiC", "face": "(000-1)", "contact": "CaMg2"}, "name": "CaMg₂ on 4H-SiC(000-1)", "semiconductor": "4H-SiC", "semiconductor_face": "(000-1)", "contact": "CaMg2", "contact_structure": "relaxed from COD 4313238", "contact_space_group": "P6_3/mmc", "spin": "none, so any magnetic order is left out", "terminating_element": null, "segregated_element": null, "method": "Periodic cells of alternating semiconductor and contact, each with two interfaces and its own orientation of the contact, which takes the strain. The learned potential PET-MAD chose each cell's endings and arrangement. Our DFT code then relaxed all but the semiconductor's middle in r²SCAN (PAW, 480 eV). A barrier joins r²SCAN's Fermi level to the bulk's HSE06 band edges through the electrostatic potential in that middle, with spin–orbit coupling in the valence edge. It is the named face's, and the interface energy is the mean of that face's and the opposite one's. The interface energy is against the bulk semiconductor and the strained contact, whose strain energy is the learned potential's, at the chemical potentials given, which are in the middle of any range that is left free, and against the pure element for any added atoms. That with no reservoir has each cell at the potentials that favour it least, of those that the two crystals allow. A relaxation has settled once its forces are under 0.12 eV/Å and the next step promises under 0.03 eV, or once they are under 0.35 eV/Å and two steps have gained under 0.03 eV.", "check_against_measurements": {"summary": "This method failed its comparison with measurements on such contacts. Against 8 published barriers of cleanly laid or reacted contacts on bare 6H-SiC, it was 0.39 eV off (root mean square), and 0.18 eV too high on average. Seven more, on oxygen-covered 3C-SiC, were 0.71 eV too low. Over all 15, the difference between two contacts was 0.51 eV off, which is worse than the 0.41 eV of predicting none, and had the right sign in only 12 of 23 pairs that differ by 0.2 eV or more. Most compounds, and interface energies, are unchecked. The calculated gaps are 0.11 to 0.14 eV under the measured ones in Hara's thesis (Kyoto University). So these values are this method's, and aren't known to be a real contact's.", "properties": {}}, "notes": ["with one cell, the barrier is that of the arrangement found, and another search could give a different one", "on this polar face the barrier is rough, as the potential's slope in the semiconductor's middle is followed in a straight line to the face", "every interface is clean and at 0 K; the search lets the outer 3 to 4 Å of each crystal mix, which for a reactive metal can take up most or all of the contact, as that may be only 11 Å thick", "the search is short and can miss the lowest arrangement, and the barriers have no image lowering or band bending", "the k-mesh is shifted to leave out the zone's centre, so states at a band's very edge aren't sampled; a negative barrier means that the Fermi level lies in the band, and its size is rough", "VASP supplied the band edges' small steps from the k-mesh to the true extrema, and the spin–orbit shift", "the search could add or remove outer atoms, so the element that meets the contact needn't be the one that usually ends this face"], "electron_barrier_eV": 2.43, "hole_barrier_eV": 0.7, "hse06_band_gap_eV": 3.14, "interface_energy_J_per_m2": 1.19, "interface_energy_with_no_reservoir_J_per_m2": 1.45, "values_are": "means over the cells", "cells_without_a_result": 0, "barrier_standard_error_eV": 0.27, "barrier_standard_error_is": "from the 0.27 eV by which such a contact's cells usually scatter", "chemical_potentials_against_the_elements_eV": {"Si": -0.36, "C": -0.36, "Ca": -0.2, "Mg": -0.1}, "cells": [{"contact_face": "(0001)", "contact_strains_percent": [-1.2, -1.2], "area_angstrom2": 32.8, "formula": "C32Ca8Mg16Si35", "electron_barrier_eV": 2.43, "hole_barrier_eV": 0.7, "interface_energy_J_per_m2": 1.19, "rough_electron_barrier_at_the_opposite_face_eV": 1.3, "k_mesh": [6, 6, 1], "largest_force_eV_per_angstrom": 0.078, "relaxation_settled": true, "thickest_mixed_layer_angstrom": 0.0, "contact_atoms": 24, "contact_atoms_over_3.6_angstrom_from_the_semiconductors": 18, "structure_from_the_learned_potential": {"lattice_angstrom": [[6.152, 0.0, 0.0], [3.076, 5.327, 0.0], [3.061, 1.748, 41.907]], "species": ["Ca", "Mg", "Ca", "Mg", "Mg", "Mg", "Si", "Si", "Si", "Si", "C", "C", "C", "C", "Si", "Si", "Si", "Si", "C", "C", "C", "C", "Si", "Si", "Si", "Si", "C", "C", "C", "C", "Si", "Si", "Si", "Si", "C", "C", "C", "C", "Si", "Si", "Si", "Si", "C", "C", "C", "C", "Si", "Si", "Si", "Si", "C", "C", "C", "C", "Si", "Si", "Si", "Si", "C", "C", "C", "C", "Si", "Si", "Si", "Si", "C", "C", "C", "C", "Si", "Si", "Si", "Ca", "Mg", "Ca", "Mg", "Mg", "Mg", "Ca", "Mg", "Ca", "Mg", "Mg", "Mg", "Ca", "Mg", "Ca", "Mg", "Mg", "Mg"], "cartesian_positions_angstrom": [[7.693, 4.449, -15.652], [4.618, 2.676, -15.028], [1.542, 0.898, -14.036], [4.617, 0.882, -12.571], [6.167, 3.568, -12.566], [3.069, 3.568, -12.57], [1.54, 2.652, -10.425], [3.065, 0.012, -10.424], [0.014, 0.012, -10.423], [4.616, 2.667, -10.373], [1.54, 0.891, -9.772], [3.072, 3.558, -9.765], [6.159, 3.559, -9.766], [4.616, 0.886, -9.764], [1.538, 0.891, -7.873], [3.074, 3.556, -7.866], [6.154, 3.556, -7.867], [4.614, 0.889, -7.866], [4.614, 4.443, -7.26], [3.075, 1.779, -7.26], [6.152, 1.779, -7.26], [7.689, 4.443, -7.254], [3.076, 1.778, -5.353], [4.614, 4.442, -5.354], [6.152, 1.778, -5.353], [7.69, 4.441, -5.351], [4.614, 0.89, -4.726], [6.152, 3.553, -4.726], [1.538, 0.889, -4.726], [3.077, 3.553, -4.726], [4.614, 0.888, -2.832], [6.152, 3.552, -2.832], [1.538, 0.888, -2.832], [3.076, 3.552, -2.832], [0.0, 0.0, -2.209], [7.69, 2.664, -2.209], [6.152, 5.327, -2.209], [4.614, 2.664, -2.209], [0.0, 0.0, -0.315], [7.69, 2.664, -0.315], [6.152, 5.327, -0.315], [4.614, 2.664, -0.315], [4.614, 0.888, 0.315], [6.152, 3.552, 0.315], [1.538, 0.888, 0.315], [3.076, 3.552, 0.315], [4.614, 0.888, 2.203], [6.152, 3.552, 2.203], [1.538, 0.888, 2.203], [3.076, 3.552, 2.203], [3.076, 1.776, 2.826], [4.614, 4.44, 2.826], [6.152, 1.776, 2.826], [7.69, 4.44, 2.826], [3.084, 1.78, 4.724], [4.614, 4.429, 4.724], [6.142, 1.78, 4.724], [7.689, 4.439, 4.736], [4.613, 0.884, 5.365], [6.154, 3.552, 5.365], [1.538, 0.887, 5.321], [3.073, 3.552, 5.365], [1.537, 0.885, 7.184], [3.116, 3.525, 7.282], [4.612, 0.934, 7.284], [6.109, 3.525, 7.284], [3.064, 0.003, 7.847], [0.01, 0.003, 7.846], [1.537, 2.648, 7.846], [4.612, 2.661, 7.899], [1.54, 2.306, 9.699], [0.305, 0.172, 9.7], [2.771, 0.172, 9.702], [4.616, 2.658, 10.432], [7.693, 4.438, 11.446], [1.537, 0.882, 12.281], [6.138, 3.537, 14.135], [4.611, 0.888, 14.136], [3.08, 3.539, 14.137], [1.534, 0.878, 16.059], [7.686, 4.43, 16.707], [4.609, 2.652, 17.338], [3.06, -0.005, 19.268], [1.532, 2.64, 19.27], [0.002, -0.008, 19.271], [4.606, 2.649, 21.201], [7.682, 4.426, 21.833], [1.532, 0.873, 22.466], [3.082, 3.527, 24.402], [4.604, 0.89, 24.402], [6.124, 3.524, 24.402]]}, "structure_relaxed_in_r2scan": {"lattice_angstrom": [[6.152, 0.0, 0.0], [3.076, 5.327, 0.0], [3.064, 1.752, 41.994]], "species": ["Ca", "Mg", "Ca", "Mg", "Mg", "Mg", "Si", "Si", "Si", "Si", "C", "C", "C", "C", "Si", "Si", "Si", "Si", "C", "C", "C", "C", "Si", "Si", "Si", "Si", "C", "C", "C", "C", "Si", "Si", "Si", "Si", "C", "C", "C", "C", "Si", "Si", "Si", "Si", "C", "C", "C", "C", "Si", "Si", "Si", "Si", "C", "C", "C", "C", "Si", "Si", "Si", "Si", "C", "C", "C", "C", "Si", "Si", "Si", "Si", "C", "C", "C", "C", "Si", "Si", "Si", "Ca", "Mg", "Ca", "Mg", "Mg", "Mg", "Ca", "Mg", "Ca", "Mg", "Mg", "Mg", "Ca", "Mg", "Ca", "Mg", "Mg", "Mg"], "cartesian_positions_angstrom": [[7.691, 4.446, -15.772], [4.615, 2.669, -15.088], [1.541, 0.895, -14.192], [4.613, 0.887, -12.599], [6.158, 3.559, -12.6], [3.072, 3.557, -12.599], [1.54, 2.66, -10.413], [3.072, 0.007, -10.413], [0.005, 0.005, -10.412], [4.617, 2.668, -10.381], [1.538, 0.89, -9.776], [3.075, 3.556, -9.752], [6.158, 3.557, -9.752], [4.615, 0.888, -9.751], [1.538, 0.89, -7.875], [3.075, 3.554, -7.862], [6.155, 3.555, -7.862], [4.614, 0.888, -7.862], [4.615, 4.443, -7.25], [3.075, 1.777, -7.25], [6.154, 1.777, -7.25], [7.691, 4.442, -7.244], [3.075, 1.776, -5.35], [4.614, 4.442, -5.351], [6.153, 1.777, -5.351], [7.69, 4.441, -5.348], [4.614, 0.89, -4.725], [6.152, 3.552, -4.726], [1.538, 0.889, -4.725], [3.077, 3.552, -4.725], [4.614, 0.888, -2.832], [6.152, 3.552, -2.832], [1.538, 0.888, -2.832], [3.076, 3.552, -2.832], [0.0, 0.0, -2.209], [7.69, 2.664, -2.209], [6.152, 5.327, -2.209], [4.614, 2.664, -2.209], [0.0, 0.0, -0.315], [7.69, 2.664, -0.315], [6.152, 5.327, -0.315], [4.614, 2.664, -0.315], [4.614, 0.888, 0.315], [6.152, 3.552, 0.315], [1.538, 0.888, 0.315], [3.076, 3.552, 0.315], [4.614, 0.888, 2.203], [6.152, 3.552, 2.203], [1.538, 0.888, 2.203], [3.076, 3.552, 2.203], [3.076, 1.776, 2.826], [4.614, 4.44, 2.826], [6.152, 1.776, 2.826], [7.69, 4.44, 2.826], [3.085, 1.78, 4.726], [4.614, 4.428, 4.726], [6.143, 1.78, 4.726], [7.69, 4.438, 4.737], [4.614, 0.883, 5.366], [6.155, 3.553, 5.366], [1.538, 0.887, 5.319], [3.072, 3.553, 5.366], [1.538, 0.886, 7.178], [3.117, 3.526, 7.281], [4.614, 0.933, 7.281], [6.111, 3.526, 7.281], [3.062, 0.005, 7.851], [0.013, 0.005, 7.851], [1.538, 2.646, 7.852], [4.614, 2.661, 7.897], [1.539, 2.321, 9.708], [0.294, 0.166, 9.707], [2.783, 0.167, 9.708], [4.616, 2.661, 10.4], [7.69, 4.435, 11.432], [1.535, 0.881, 12.227], [6.14, 3.538, 14.129], [4.614, 0.893, 14.12], [3.086, 3.54, 14.12], [1.525, 0.873, 16.029], [7.681, 4.426, 16.684], [4.612, 2.654, 17.315], [3.042, -0.02, 19.235], [1.512, 2.631, 19.235], [-0.002, -0.011, 19.238], [4.613, 2.653, 21.165], [7.681, 4.424, 21.789], [1.529, 0.872, 22.417], [3.087, 3.531, 24.347], [4.612, 0.891, 24.348], [6.134, 3.53, 24.338]]}}], "notes_on_the_results": {"notes": ["the search could add or remove atoms at the chemical potentials given, as if from a reservoir, and the interface energy includes what that gained; had the two crystals been their only source, with pure elements left over, the same cells would give 1.45 J/m², or less if those elements reacted in turn"]}, "run_times": ["structure search with the learned potential PET-MAD (91 atoms): 334 s on 16 vCPUs (AMD EPYC).", "r²SCAN relaxation in our DFT code (91 atoms): 111 s on 16 vCPUs (Intel Xeon).", "r²SCAN single point in our DFT code (91 atoms): 238 s on 16 vCPUs (AMD EPYC)."]}